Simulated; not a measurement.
{"formula": "BaMg2PtAl", "space_group": "P4/mmm", "property": "electric field gradients and quadrupole couplings", "method": {"name": "r²SCAN", "program": "dft", "known_error": "These runs use the DFT code's usual PAW data, as the ground state did."}, "notes": ["The gradients are for atoms at rest. Vzz is the tensor's principal value of largest size. A coupling is the size of eQVzz/h, for the isotope's tabulated quadrupole moment Q (Stone, IAEA, INDC(NDS)-0833, 2021).", "Spin–orbit coupling is left out, which can move the gradients at and beside Pt. In our tests it moved some heavy elements' by next to nothing, and Bi's in Bi₂Se₃ by over half.", "We haven't compared a gradient at Pt with measurement, so the known error doesn't cover it.", "The gradients are those of the magnetic state, whose order, uneven filling of the orbitals or slight distortion can give a site a gradient or an asymmetry that the structure's symmetry forbids. Where it makes a site's atoms differ, the largest is given. An NQR line leaves out the hyperfine field of that order, which would split it.", "The remaining notes are on the crystal's structure and ground state.", "r²SCAN can give a metal moments that are too large, or that the real one lacks, and can choose the wrong order."], "caution": "Some of these results are doubtful; see the notes after them.", "structure": {"cell": {"a": 5.134, "c": 4.855}, "sites": [["Ba", "1a", 0, 0, 0], ["Mg", "2e", 0, 0.5, 0.5], ["Pt", "1d", 0.5, 0.5, 0.5], ["Al", "1c", 0.5, 0.5, 0]], "relaxed_in": "r²SCAN", "starting_structure": "a calculated one from the Alexandria database"}, "values": {"sites": {"Ba": {"Vzz_1e21_V_per_m2": 0.13, "asymmetry": 0.0, "isotope": "137Ba", "quadrupole_coupling_size_MHz": 0.755, "highest_NQR_line_MHz": 0.378}, "Mg": {"Vzz_1e21_V_per_m2": -4.59, "asymmetry": 0.14, "isotope": "25Mg", "quadrupole_coupling_size_MHz": 22.1, "highest_NQR_line_MHz": 6.61}, "Pt": {"Vzz_1e21_V_per_m2": -7.93, "asymmetry": 0.0, "Vzz_axis": "along c (towards a neighbouring Al)"}, "Al": {"Vzz_1e21_V_per_m2": -6.99, "asymmetry": 0.0, "isotope": "27Al", "quadrupole_coupling_size_MHz": 24.8, "highest_NQR_line_MHz": 7.44}}}, "ground_state": {"method": "r²SCAN", "program": "dft", "energy_above_hull_meV_per_atom": 52, "magnetic_order": "ferromagnetic"}, "notes_on_the_results": {"notes": ["By Löwdin's projections in the DFT code, Pt's d orbitals hold 9.29 electrons, and dxy + dx²−y² − (dxz + dyz)/2 − dz² is +0.18, with z along the axis of Vzz. These counts move charge from anions to cations, so they compare only between sites with like neighbours, and to about 0.03 electron. A positive imbalance makes Vzz more positive, but uneven p orbitals, which aren't counted, often outweigh it.", "The gradient at Pt is what is left of large parts that cancel.", "At Ba, Mg and Al, a coarser mesh of k-points may change the gradient by up to a quarter, or by 0.04 × 10²¹ V/m² where it is small."]}, "run_times": {"this_property": ["r²SCAN single point with electric field gradients (5 atoms, 3,168 k-points, spin-polarised): 88 s on 4 vCPUs (Intel Xeon).", "r²SCAN single point with electric field gradients on a coarser k-mesh as a check (5 atoms, 1,458 k-points, spin-polarised): 94 s on 4 vCPUs (Intel Xeon).", "r²SCAN single point (5 atoms, 768 k-points, spin-polarised): 58 s on 4 vCPUs (Intel Xeon).", "Together these used 16 vCPU-minutes."]}}